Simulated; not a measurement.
{"step": "Al(CH3)F2* → AlF2* + CH3*", "face": "W(110)", "about": "Part of a network of reactions for the thermal atomic layer deposition of W on itself. The slab was cut from the crystal at rev-vdW-DF2's lattice (a = 3.172 Å), and is 6.7 Å thick, with its lowest 50% of atoms held. In rev-vdW-DF2's tests of this slab with Cl, CO and an adatom, a finer k-mesh than the energies' moved an energy of adsorption by up to 0.04 eV (2.1%), a wider cell (where the site was the same) by 0.010 eV (0.5%), and more held layers by 0.02 eV (0.8%), where the percentages are of those energies' mean size.", "method": "Plane-wave PAW DFT in our DFT code. rev-vdW-DF2 made the structures and vibrations, from starts that learned potentials proposed, and r²SCAN+rVV10, optB88-vdW and RPBE are single points on those structures. optB88-vdW is close kin to rev-vdW-DF2, so their agreement shows little, and RPBE has no dispersion, so it binds large fragments too weakly. A star marks what is adsorbed. Each fragment is alone in its cell on a clean face, where a film that grows is crowded and rough. Energies are electronic, with no zero-point energy unless they say so. The slab is W64, with its lowest 32 atoms held, in a cell of 1.14 nm² by 25 Å, with a dipole correction. Its k-mesh is 3×3 for structures and 3×3 for energies, which are extrapolated from a Gaussian smearing of 0.2 eV. Each energy had a search for lower electronic states. rev-vdW-DF2's also tested for a magnet, and the other methods have spin only where it found one. Wavenumbers are with the slab held still, so by the reduced mass the stretch of a bond to one of its atoms is too low, by up to about half where that atom is much the lighter. Reactants and products are each at their lowest found, and apart, from runs that aren't among those timed here. Free molecules and solids were relaxed in rev-vdW-DF2 too, in cells and meshes of their own, and each method has one cutoff for them and the slab. Atoms count as bonded within 1.22 times the sum of their covalent radii plus 0.1 Å, and hollows of different stacking aren't told apart.", "search": "The learned potential PET-MAD began 18 scans and 40 guesses with the bonds half made, and refined the lowest, which it also tried at 24 other places. Another learned potential climbed from 32 copies of the lowest tops. DFT tried 2 of the lowest paths, and a lower one may exist. Moves between sites and conformers are taken to be faster than the step. One calculator jumped between all these structures, which is the likely cause of any warning on its trajectory's energy.", "known_errors": ["Against 15 barriers of small molecules on Ru, Rh, Ir and NiAl, derived from measurements (three are those of functionals that match molecular beams, one of them RPBE), the mean absolute error was 0.41 eV (46% of the mean size) in rev-vdW-DF2, 0.50 (55%) in r²SCAN+rVV10, 0.35 (39%) in optB88-vdW and 0.16 (18%) in RPBE. On average rev-vdW-DF2 put the 7 from the gas 0.56 eV (77%) too low, the 5 splittings on the surface 0.29 eV (31%) too low and the 3 recombinations 0.28 eV (22%) too high. In rev-vdW-DF2, 29 differences between them of over 0.2 eV (0.87 on average) were 58% off, and 86% had the right sign. So rev-vdW-DF2 missed our pass mark (0.2 eV and 25%, with differences under 50% off and 85% right in sign). RPBE met it. Trends between faces are barely tested. No measured case had a halogen, a precursor or a large ligand, or was on Mo or a silicide.", "In all 26 whole reactions that were checked against tabulated enthalpies (of metal halides, carbonyls and RuO₄), all four methods put the way from the gaseous precursor to the film too far uphill, by a mean 1.6 to 1.9 eV a molecule (47% to 57% of the mean size). Their spread doesn't show this error, and how it's shared among the steps is unknown.", "A random 162 steps were searched again on PET-MAD alone, about three times as hard and from another seed. In rev-vdW-DF2 its top was over 0.1 eV lower (about 14% of a typical barrier) in 24, and that much higher in 11. Only 10 of the lower ones were converged saddles that lead to the products, and those were at most 0.5 eV lower.", "As a test of the program alone, VASP made r²SCAN+rVV10 single points on the same structures for 1099 steps of smaller fragments without spin. Its barriers differed from our DFT code's by a mean 0.004 eV (0.6% of their mean size), and by at most 0.03."], "outcome": "On the lowest proposed path DFT found no saddle, and its start relaxed straight to the products. The top is no stationary point: DFT relaxed it with its reacting coordinates held where PET-MAD's path was highest, and with springs on any other bond within the adsorbate that was about to part.", "top_above_the_reactants_eV": {"rev-vdW-DF2": -0.05, "r²SCAN+rVV10": -0.08, "optB88-vdW": 0.07, "RPBE": 0.12, "range": "0.20 eV, of values near zero (0.15 eV without RPBE)"}, "top_above_the_free_molecule_eV": {"rev-vdW-DF2": -1.91, "r²SCAN+rVV10": -2.32, "optB88-vdW": -1.82, "RPBE": -0.99, "range": "1.33 eV, 76% of their mean size (0.50 eV without RPBE)", "signs": "agree"}, "reaction_energy_eV": {"rev-vdW-DF2": -0.36, "r²SCAN+rVV10": -0.45, "optB88-vdW": -0.2, "RPBE": -0.21, "range": "0.25 eV, 82% of their mean size (0.25 eV without RPBE)", "signs": "agree"}, "rates": {"about": "By transition-state theory, at kT/h over the highest in free energy of the top and the two sides, with no tunnelling, diffusion or count of equivalent paths. Where two fragments meet, a constant is per site, and is to be multiplied by both coverages. The adsorbate's atoms vibrate harmonically on a rigid slab, with imaginary modes and those under 50 cm⁻¹ raised to that, which understates the entropy of what is loosely bound.", "°C": [200, 300, 400], "forward": {"rev-vdW-DF2_zero_point_change_to_the_top_eV": -0.04, "rev-vdW-DF2_prefactor_over_the_top_at_300_°C_per_s": "1.5e+12", "log10_rate_constant_per_s": {"rev-vdW-DF2": [13.0, 13.0, 12.9], "r²SCAN+rVV10": [13.0, 13.1, 13.1], "optB88-vdW": [11.9, 12.0, 12.0], "RPBE": [11.4, 11.5, 11.6], "range": [1.6, 1.6, 1.5], "range_without_RPBE": [1.1, 1.1, 1.1]}}, "backward": {"rev-vdW-DF2_zero_point_change_to_the_top_eV": 0.02, "rev-vdW-DF2_prefactor_over_the_top_at_300_°C_per_s": "3.5e+12", "log10_rate_constant_per_s": {"rev-vdW-DF2": [8.8, 9.6, 10.1], "r²SCAN+rVV10": [8.0, 9.0, 9.7], "optB88-vdW": [9.5, 10.0, 10.4], "RPBE": [8.9, 9.5, 10.0], "range": [1.5, 1.0, 0.7], "range_without_RPBE": [1.5, 1.0, 0.7]}}, "from_the_gas": {"about": "Of an ideal gas that is trapped at every collision, and then either leaves or takes this step, on 15 sites a nm².", "collisions_per_site_and_s_at_10_Pa": [9000.0, 8200.0, 7600.0], "log10_chance_per_collision": {"rev-vdW-DF2": [0.0, 0.0, 0.0], "r²SCAN+rVV10": [0.0, 0.0, 0.0], "optB88-vdW": [0.0, 0.0, 0.0], "RPBE": [0.0, 0.0, 0.0], "range": [0.0, 0.0, 0.0], "range_without_RPBE": [0.0, 0.0, 0.0]}}}, "in_rev-vdW-DF2": {"apart": {"Al(CH3)F2*": "Al to 3 W; F to 1 W (×2)", "AlF2*": "Al to 4 W; F to 1 W", "CH3*": "C to 3 W"}, "along_the_path": {"top": {"eV_against_the_top_on_the_structures_mesh": 0.0, "parting_Al1–C2_Å": 2.97, "bonded": "Al to 3 W; C to 2 W; H to 1 W; F to 1 W"}, "after": {"eV_against_the_top_on_the_structures_mesh": -0.29, "parting_Al1–C2_Å": 4.68, "bonded": "Al to 4 W; C to 3 W; F to 1 W"}}, "at_the_top": {"bonds_to_the_slab_Å": {"Al1–W(s)": [2.64, 2.88, 2.91], "C2–W(s)": [2.29, 2.43], "H4–W(s)": [2.04], "F7–W(s)": [2.28]}, "own_bonds_Å": {"C2–H3": 1.11, "C2–H4": 1.16, "C2–H5": 1.11, "Al1–F6": 1.66, "Al1–F7": 1.76}, "bader_charge_e": -0.48, "bader_charges_e": {"Al1": 1.74, "C2": -0.51, "H3": 0.07, "H4": -0.05, "H5": 0.01, "F6": -0.87, "F7": -0.87}, "work_function_eV": {"clean": 5.02, "with_it": 5.24}, "d_band_centre_of_the_bonded_atoms_when_clean_eV": 0.0, "largest_move_of_a_slab_atom_Å": 0.08, "wavenumbers_cm-1": "60i 71 84 94 145 151 207 252 309 376 413 568 578 737 811 1241 1308 1431 2352 2845 2922", "structure_Å": "Al1 0.00 0.00 2.29; C2 0.65 -2.87 1.95; H3 -0.17 -2.74 2.67; H4 0.80 -4.02 2.05; H5 1.58 -2.50 2.43; F6 -0.46 -0.43 3.83; F7 1.68 0.55 2.33; W(s) -1.10 0.76 0.02; W(s) -0.17 -1.84 0.08; W(s) 1.69 0.79 0.06; W(s) 0.77 -4.39 0.05"}}, "notes": ["No barrier was sought between the gas and its adsorbed state.", "In rev-vdW-DF2, r²SCAN+rVV10 the top lies below the reactants or the products, so the barrier is only the rise to the higher of those."], "run_times": ["a search for a fragment's poses with the learned potential PET-MAD (71 atoms): 455 s on 16 vCPUs (AMD EPYC).", "a search for a step's saddles with the learned potential PET-MAD (71 atoms): 618 s on 16 vCPUs (AMD EPYC).", "rev-vdW-DF2 search for a saddle and its ends in our DFT code, with the learned potential PET-MAD choosing the steps, 2 runs (71 atoms): 766 to 1,497 s each on 16 vCPUs (AMD EPYC).", "rev-vdW-DF2 relaxation of a slab in our DFT code (64 atoms): 78 s on 16 vCPUs (Intel Xeon).", "rev-vdW-DF2 single point on a slab in our DFT code, with a search for lower electronic states, 3 runs (64 to 71 atoms): 122 to 1,057 s each on 16 vCPUs (AMD EPYC, Intel Xeon).", "r²SCAN+rVV10 single point on a slab in our DFT code, with a search for lower electronic states, 2 runs (64 to 71 atoms): 151 to 185 s each on 16 vCPUs (AMD EPYC).", "optB88-vdW single point on a slab in our DFT code, with a search for lower electronic states, 2 runs (64 to 71 atoms): 45 to 68 s each on 16 vCPUs (AMD EPYC).", "RPBE single point on a slab in our DFT code, with a search for lower electronic states, 2 runs (64 to 71 atoms): 29 to 43 s each on 16 vCPUs (AMD EPYC).", "searches for saddles and their ends with a learned potential, and not DFT (71 atoms): 33 s on one shared H100.", "rev-vdW-DF2 force constants of an adsorbate by finite differences in our DFT code, 2 runs (71 atoms): 935 to 963 s each on 16 vCPUs (AMD EPYC, Intel Xeon)."]}